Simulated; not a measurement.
{"material": "amorphous SiO₂/largely crystalline HfO₂ with an oxide layer of 75% Ba and 25% Ti", "family": "dipole layers between amorphous silica and largely crystalline hafnia", "design": {"dopant": "Ba", "codopant": "Ti", "share": 25}, "added_cations_1e14_per_cm2": {"Ba": 5.44, "Ti": 1.81}, "method": "Learned potentials made this structure. NEP89 quenched the two films, and PET-MAD relaxed them, and then, with every mass set to 25 u, melted the middle of the stack at 5000 K, held it at 3200 K for 4.5 ps, cooled it to 1400 K in 9 ps and then to 100 K, and relaxed it. r²SCAN at 500 eV (PAW, Γ point, dipole correction) then relaxed it for up to 12 steps, towards 0.12 eV/Å. Atoms tagged 0 stayed where the potentials put them, and those tagged 2 moved as one body. The undoped stacks' and crystalline oxides' values were calculated beforehand in the DFT code, with the same PAW files. A threshold shift is the vacuum step of a blank, which is the same stack with a layer of HfO₂, less this stack's.", "check_against_measurements": "This method missed its check: for six elements, differences between mean shifts were 0.32 V off, where 0.25 was allowed and predicting no change gives 0.44. That supports a large change's direction, and not its size. The other quantities are unchecked. No measured shift was compared for Ba. Measured with Ti alone, in other stacks: about +0.25 V for 1 nm of its oxide (Maeng et al., Applied Physics Letters 96, 082905, 2010).", "limits": "There is no silicon channel, gate metal or fixed charge, and the layer was put at the interface by hand. The potentials have no explicit long-range electrostatics. PET-MAD's energies favour large dipoles more than r²SCAN's do, so it probably exaggerates differences between layers. The slab's free faces can set its gap. The melt's height is fixed by an assumed volume for each oxide, which the added thickness mostly repeats.", "note": "This is one small glass. Its step scatters from glass to glass by 0.6 to 1.2 V, depending on the layer, so only the mean of many is a prediction. A state's shares are as the DFT code divides it among the atoms, and another division would give other shares.", "zero_of_the_shifts": "The blank only adds HfO₂ to HfO₂, which should shift nothing, yet its vacuum step lies 0.26 ± 0.05 V from that of the stack with no layer, for an unknown cause. So the zero of these shifts is unsure by about that much, and those from the blank were mostly more negative than the measured ones.", "threshold_shift_of_all_cells_V": {"mean": -1.033, "standard_error": 0.081, "cells": 127, "mean_from_the_stack_with_no_layer": -0.768}, "r2SCAN": {"vacuum_step_hafnia_less_silica_eV": -0.672, "slab_gap_eV": 3.854, "highest_filled_state_shares": {"Si": 0.02, "O": 0.94, "Hf": 0.0, "Ba": 0.02, "Ti": 0.01}, "lowest_empty_state_shares": {"Si": 0.0, "O": 0.23, "Hf": 0.08, "Ba": 0.02, "Ti": 0.68}, "threshold_shift_V": -1.123, "largest_force_left_eV_per_angstrom": 0.063, "dopants": {"Ba": {"effective_coordination_number": 5.26, "oxygen_bond_angstrom": 2.708, "share_of_its_oxygens_on_Si": 0.23, "share_of_its_oxygens_on_Hf": 0.69}, "Ti": {"effective_coordination_number": 4.26, "oxygen_bond_angstrom": 1.857, "share_of_its_oxygens_on_Si": 0.0, "share_of_its_oxygens_on_Hf": 0.75}}, "Si_O_Si_bridges": 47, "oxygens_on_one_Si": 3, "O_O_bonds": 0}, "structure_from_the_learned_potentials": {"cell_angstrom": [10.5, 10.5, 29.0], "elements": "Si O O Si O O Si O O O O O O O O O O O Si Si O Si O O O O Si Si O O Si O O Si Si O Si O Si Si O O O O Si Si O O O O O O O Si Si O O O Si Si Si O O Si O O O Si O O O Si O O O O Hf O O O O Hf O O O O Hf O O O O O O Hf O Hf O O Hf O O O O Hf Hf Hf Hf Hf O Hf Hf Hf Hf O Hf Hf Hf O Hf O O O O Hf O Hf O O O O O O O O O O Hf O O Hf O Hf O O Ba O O O Ti O O Ba O Ti O O Ba Ba O Ba Ba O", "tags": "001001101000110110010000100110111011001001111000011011011100100101110101111211211112112222121222212212221121211121221122111221112212122211222112111111111111111111", "positions_angstrom": [[9.808, 4.388, 5.909], [6.827, 3.411, 7.703], [9.833, 6.54, 11.939], [0.954, 9.727, 6.356], [6.502, 7.398, 5.36], [4.68, 6.673, 9.905], [3.035, 4.538, 9.098], [2.878, 5.903, 8.265], [8.668, 7.464, 9.702], [0.759, 0.532, 5.371], [5.803, 4.938, 5.912], [9.678, 7.114, 7.364], [5.586, 5.844, 12.061], [4.197, 1.246, 11.515], [9.866, 4.404, 7.524], [3.034, 8.429, 9.004], [9.542, 1.46, 11.8], [4.779, 7.23, 7.197], [6.358, 0.833, 6.344], [8.591, 0.3, 11.099], [8.28, 4.0, 5.515], [10.03, 7.358, 5.801], [0.396, 3.266, 5.416], [7.738, 0.859, 7.243], [6.491, 4.48, 10.015], [0.888, 8.255, 5.675], [6.811, 3.658, 6.106], [10.081, 6.986, 10.393], [0.734, 8.103, 10.354], [4.859, 0.7, 7.06], [0.136, 4.245, 8.906], [3.316, 5.684, 13.028], [5.96, 3.071, 12.094], [3.263, 0.778, 7.495], [5.836, 3.453, 8.946], [3.232, 4.766, 10.7], [3.914, 7.117, 8.54], [10.159, 9.804, 7.378], [5.766, 1.709, 11.213], [6.037, 6.415, 6.555], [4.265, 3.652, 8.522], [0.044, 3.876, 12.336], [5.885, 1.987, 9.64], [1.664, 3.739, 8.803], [3.916, 6.095, 11.524], [0.844, 1.93, 6.221], [7.196, 6.24, 7.714], [6.655, 10.052, 5.363], [10.175, 5.834, 5.234], [1.619, 2.022, 11.212], [0.112, 5.661, 9.662], [2.39, 1.992, 6.784], [3.082, 7.603, 11.558], [2.796, 0.973, 10.669], [7.415, 8.677, 5.758], [8.873, 9.439, 11.849], [9.955, 3.146, 9.894], [3.116, 1.008, 9.102], [9.21, 0.554, 7.89], [8.287, 7.394, 8.132], [0.052, 2.604, 11.287], [6.299, 2.237, 5.5], [8.869, 8.301, 5.113], [2.313, 8.488, 10.457], [10.222, 1.77, 7.421], [7.991, 4.728, 12.254], [6.957, 0.62, 11.499], [6.497, 4.578, 11.633], [7.6, 8.695, 7.4], [8.921, 0.384, 9.494], [2.43, 9.941, 7.024], [9.506, 5.125, 12.697], [6.417, 5.304, 20.156], [4.306, 5.307, 17.806], [7.848, 4.416, 18.28], [6.226, 8.91, 23.876], [8.41, 5.429, 15.792], [9.706, 10.217, 20.245], [2.728, 8.913, 23.878], [8.658, 6.741, 17.283], [0.855, 0.998, 15.351], [7.531, 8.455, 16.533], [9.823, 7.457, 19.466], [4.473, 6.508, 21.873], [1.905, 7.736, 18.973], [0.959, 8.072, 15.999], [4.471, 2.51, 23.449], [9.725, 6.472, 23.834], [0.975, 9.232, 22.064], [2.725, 3.658, 23.887], [1.122, 10.371, 17.951], [6.222, 1.217, 23.82], [6.488, 2.451, 19.744], [2.725, 10.347, 22.344], [0.967, 1.262, 21.864], [6.227, 10.348, 22.347], [4.471, 1.257, 21.864], [3.713, 0.562, 15.394], [9.726, 10.352, 22.35], [9.726, 8.915, 23.882], [9.571, 4.931, 20.259], [4.476, 9.23, 22.058], [7.975, 1.261, 21.868], [4.477, 7.764, 23.454], [0.937, 6.193, 19.751], [7.878, 9.759, 19.337], [0.972, 2.51, 23.454], [0.439, 8.484, 17.768], [6.22, 3.659, 23.877], [8.185, 6.292, 19.319], [2.289, 1.224, 16.658], [8.303, 3.188, 19.942], [7.978, 7.764, 23.455], [6.877, 10.311, 17.567], [6.223, 5.098, 22.353], [2.724, 5.099, 22.36], [5.687, 4.059, 18.615], [6.109, 10.327, 20.223], [0.976, 7.766, 23.459], [9.723, 1.219, 23.825], [4.06, 3.049, 19.275], [2.614, 5.174, 20.198], [5.536, 8.824, 15.897], [9.725, 5.102, 22.361], [7.978, 6.51, 21.872], [2.581, 4.096, 18.168], [1.653, 2.301, 18.522], [7.056, 7.962, 19.04], [7.976, 3.984, 22.067], [7.979, 9.233, 22.062], [5.804, 2.769, 17.081], [2.725, 6.471, 23.83], [9.079, 9.364, 17.683], [2.721, 1.217, 23.815], [0.974, 3.985, 22.072], [6.228, 6.468, 23.825], [0.846, 0.91, 19.671], [9.52, 1.972, 19.128], [4.47, 3.981, 22.062], [7.973, 2.512, 23.454], [9.722, 3.661, 23.886], [4.587, 1.167, 19.7], [0.966, 5.216, 18.026], [0.971, 6.513, 21.876], [4.396, 7.626, 19.571], [6.344, 1.032, 15.04], [4.147, 0.435, 17.882], [9.649, 5.494, 14.25], [6.187, 2.867, 15.349], [5.052, 3.979, 14.647], [8.411, 9.172, 14.993], [2.849, 3.278, 13.613], [7.91, 3.549, 15.446], [5.26, 0.105, 16.302], [2.652, 3.202, 16.341], [2.772, 0.249, 20.25], [6.852, 8.595, 13.065], [4.213, 6.349, 15.299], [7.002, 6.641, 15.279], [0.398, 9.253, 13.902], [9.027, 1.266, 16.411], [2.26, 10.005, 11.074]]}, "structure_after_r2SCAN": {"cell_angstrom": [10.5, 10.5, 29.0], "elements": "Si O O Si O O Si O O O O O O O O O O O Si Si O Si O O O O Si Si O O Si O O Si Si O Si O Si Si O O O O Si Si O O O O O O O Si Si O O O Si Si Si O O Si O O O Si O O O Si O O O O Hf O O O O Hf O O O O Hf O O O O O O Hf O Hf O O Hf O O O O Hf Hf Hf Hf Hf O Hf Hf Hf Hf O Hf Hf Hf O Hf O O O O Hf O Hf O O O O O O O O O O Hf O O Hf O Hf O O Ba O O O Ti O O Ba O Ti O O Ba Ba O Ba Ba O", "tags": "001001101000110110010000100110111011001001111000011011011100100101110101111211211112112222121222212212221121211121221122111221112212122211222112111111111111111111", "positions_angstrom": [[9.808, 4.388, 5.909], [6.827, 3.411, 7.703], [9.859, 6.466, 11.965], [0.954, 9.727, 6.356], [6.502, 7.398, 5.36], [4.68, 6.669, 9.901], [3.02, 4.522, 9.073], [2.878, 5.903, 8.265], [8.667, 7.409, 9.702], [0.759, 0.532, 5.371], [5.803, 4.938, 5.912], [9.678, 7.114, 7.364], [5.536, 5.765, 12.061], [4.18, 1.229, 11.481], [9.866, 4.404, 7.524], [3.018, 8.416, 8.992], [9.479, 1.428, 11.779], [4.779, 7.23, 7.197], [6.358, 0.833, 6.344], [8.574, 0.246, 11.07], [8.28, 4.0, 5.515], [10.03, 7.358, 5.801], [0.396, 3.266, 5.416], [7.738, 0.859, 7.243], [6.462, 4.461, 10.002], [0.888, 8.255, 5.675], [6.811, 3.658, 6.106], [10.069, 6.928, 10.414], [0.717, 8.058, 10.368], [4.859, 0.7, 7.06], [0.128, 4.213, 8.904], [3.248, 5.62, 12.984], [6.024, 2.991, 12.048], [3.263, 0.778, 7.495], [5.827, 3.433, 8.938], [3.213, 4.735, 10.669], [3.914, 7.117, 8.54], [10.159, 9.804, 7.378], [5.756, 1.654, 11.163], [6.037, 6.415, 6.555], [4.265, 3.652, 8.522], [0.025, 3.81, 12.289], [5.862, 1.954, 9.594], [1.656, 3.72, 8.765], [3.887, 6.045, 11.514], [0.844, 1.93, 6.221], [7.196, 6.24, 7.714], [6.655, 10.052, 5.363], [10.175, 5.834, 5.234], [1.574, 1.959, 11.166], [0.118, 5.62, 9.672], [2.39, 1.992, 6.784], [3.059, 7.555, 11.537], [2.774, 0.934, 10.656], [7.415, 8.677, 5.758], [8.852, 9.371, 11.776], [9.936, 3.095, 9.852], [3.105, 0.99, 9.093], [9.21, 0.554, 7.89], [8.287, 7.394, 8.132], [0.008, 2.544, 11.252], [6.299, 2.237, 5.5], [8.869, 8.301, 5.113], [2.296, 8.449, 10.445], [10.222, 1.77, 7.421], [7.982, 4.712, 12.184], [6.928, 0.543, 11.411], [6.483, 4.53, 11.62], [7.6, 8.695, 7.4], [8.926, 0.362, 9.474], [2.43, 9.941, 7.024], [9.483, 5.04, 12.706], [6.548, 4.702, 19.802], [4.316, 4.779, 17.522], [7.955, 4.009, 17.835], [6.297, 8.336, 23.536], [8.42, 4.878, 15.853], [9.775, 9.692, 19.931], [2.799, 8.338, 23.538], [9.048, 6.396, 17.053], [0.84, 0.485, 15.055], [7.592, 7.969, 16.311], [9.905, 6.946, 19.347], [4.544, 5.933, 21.534], [1.942, 7.152, 18.593], [1.157, 7.563, 15.698], [4.542, 1.935, 23.11], [9.795, 5.897, 23.495], [1.046, 8.657, 21.725], [2.795, 3.083, 23.548], [1.186, 9.763, 17.638], [6.293, 0.642, 23.481], [6.584, 1.91, 19.321], [2.796, 9.772, 22.004], [1.038, 0.687, 21.525], [6.298, 9.773, 22.008], [4.541, 0.682, 21.524], [3.688, -0.106, 15.097], [9.797, 9.777, 22.011], [9.797, 8.34, 23.543], [9.642, 4.374, 19.914], [4.546, 8.655, 21.719], [8.046, 0.686, 21.529], [4.547, 7.189, 23.114], [1.001, 5.622, 19.424], [7.96, 9.358, 19.006], [1.043, 1.935, 23.115], [0.431, 7.856, 17.411], [6.29, 3.084, 23.538], [8.286, 5.855, 19.072], [2.284, 0.622, 16.337], [8.368, 2.676, 19.572], [8.048, 7.189, 23.115], [6.932, 9.867, 17.225], [6.294, 4.523, 22.014], [2.794, 4.524, 22.02], [5.728, 3.544, 18.236], [6.145, 9.781, 19.889], [1.046, 7.191, 23.12], [9.794, 0.644, 23.485], [4.153, 2.518, 18.934], [2.66, 4.598, 19.873], [5.649, 8.421, 15.527], [9.796, 4.527, 22.021], [8.049, 5.935, 21.533], [2.616, 3.512, 17.857], [1.707, 1.732, 18.239], [7.162, 7.501, 18.675], [8.046, 3.409, 21.728], [8.05, 8.658, 21.722], [5.906, 2.264, 16.691], [2.796, 5.896, 23.491], [9.152, 8.95, 17.396], [2.792, 0.642, 23.476], [1.045, 3.41, 21.733], [6.299, 5.893, 23.485], [0.921, 0.307, 19.328], [9.53, 1.412, 18.767], [4.541, 3.406, 21.723], [8.044, 1.937, 23.115], [9.793, 3.086, 23.547], [4.65, 0.63, 19.373], [0.994, 4.626, 17.701], [1.042, 5.938, 21.537], [4.427, 7.138, 19.266], [6.264, 0.61, 14.587], [4.208, -0.046, 17.552], [9.605, 5.273, 14.27], [6.189, 2.49, 14.937], [5.009, 3.675, 14.456], [8.441, 8.652, 14.734], [2.714, 3.21, 13.52], [7.929, 3.102, 15.012], [5.3, -0.312, 15.964], [2.706, 2.605, 16.051], [2.855, -0.342, 19.91], [6.677, 8.674, 12.934], [4.197, 6.158, 15.229], [6.919, 6.046, 15.588], [0.427, 8.711, 13.633], [8.981, 0.784, 15.979], [2.259, 9.963, 11.053]]}, "run_times": ["melt and quench of 2 cells with the learned potential PET-MAD, 64 runs (162 atoms): 2,388 to 5,431 s each on 4 vCPUs (AMD EPYC, Intel Xeon).", "r²SCAN relaxation, 127 runs (162 atoms): 102 to 823 s each on 16 vCPUs (AMD EPYC, Intel Xeon).", "HSE06 single point, 4 runs (162 atoms): 502 to 1,070 s each on 16 vCPUs (AMD EPYC, Intel Xeon)."]}